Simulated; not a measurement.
{"formula": "SrEr2O4", "space_group": "Pnma", "property": "surface energy and band edges", "of": {"face": "(1 0 1)", "termination": "Er, with SrO at 0.52 Å beneath it as cut"}, "method": {"name": "r²SCAN on a slab", "program": "our DFT code"}, "notes": ["The cut breaks 15.4 Er–O (2.24 to 2.32 Å) and 11.5 Sr–O (2.71 to 2.75 Å) bonds per nm², for the two new faces together.", "The slab is bare and stoichiometric. A learned potential (PET-OMat) chose its cut and starting positions, from which r²SCAN relaxed it.", "The remaining notes are on the crystal's structure and ground state.", "Er is calculated as trivalent, with its 4f electrons held in the core, so their moment and levels are left out. Its PAW file is pslibrary's, regenerated with an added f projector that was set by agreement with VASP.", "The gap in r²SCAN is usually too narrow, but the 4f levels that are left out, above all Pr's and Tb's, can really lie inside a wide gap, and make the real one narrower still."], "caution": "Some of these results are doubtful; see the notes after them.", "values": {"surface_energy_J_per_m2": null, "ionisation_energy_eV": null, "electron_affinity_eV": null}, "structure": {"cell": {"a": 9.999, "b": 3.366, "c": 11.805}, "sites": [["Sr", "4c", 0.247, 0.25, 0.1502], ["Er", "4c", 0.0756, 0.25, 0.388], ["Er", "4c", 0.0777, 0.25, 0.8903], ["O", "4c", 0.0746, 0.25, 0.5768], ["O", "4c", 0.2893, 0.25, 0.828], ["O", "4c", 0.3762, 0.25, 0.52], ["O", "4c", 0.4837, 0.25, 0.2835]], "relaxed_in": "r²SCAN", "starting_structure": "a calculated one from the Materials Project", "slab": {"atoms": 56, "thickness_A": 15.3, "surface_cell": {"a": 3.37, "b": 15.47, "gamma": 90.0}}}, "ground_state": {"method": "r²SCAN", "program": "our DFT code", "energy_above_hull_meV_per_atom": 0, "magnetic_order_without_4f_moments": "none"}, "notes_on_the_results": {"notes": ["More than 3.5 Å below the face, neighbouring atoms move 1.1 Å against each other as the slab relaxes, so it may no longer be a piece of this crystal. So its figures are unreliable, and none is given as a value."], "on_the_method": {"known_error": "None applies, since it gives no value."}}, "run_times": {"this_property": ["The learned potential PET-OMat, first guess at the structure, which DFT may not use (28 atoms): 8 s on 4 vCPUs (Intel Xeon).", "The learned potential PET-OMat, screening and relaxations of candidate slabs, 4 runs: from 2.1 min (at most 128 atoms, 1 face) to 11 min (at most 128 atoms, 13 faces) on 16 vCPUs, summing to 19 min.", "Our DFT code, r²SCAN relaxation in a fixed cell (28 atoms, 10 k-points, cell with vacuum, 7 steps): 75 s on 4 vCPUs (Intel Xeon 6975P-C).", "Our DFT code, r²SCAN relaxation in a fixed cell, 4 runs (cell with vacuum): from 86 s (56 atoms, 10 k-points, 15 steps) to 3.8 min (168 atoms, 6 k-points, 7 steps) on 16 vCPUs, summing to 8.6 min.", "Our DFT code, r²SCAN single point, 6 runs: from 24 s (28 atoms, 48 k-points) to 5.2 min (112 atoms, 6 k-points, cell with vacuum) on 4 vCPUs, summing to 9.8 min.", "Our DFT code, r²SCAN single point, 7 runs: from 22 s (56 atoms, 18 k-points, cell with vacuum) to 6.1 min (84 atoms, 68 k-points, cell with vacuum) on 16 vCPUs, summing to 11 min.", "Our DFT code, r²SCAN single point with band energies, 2 runs (cell with vacuum): 43 s (56 atoms, 18 k-points, bands at 23 k-points) and 3.6 min (168 atoms, 6 k-points, bands at 14 k-points) on 16 vCPUs (AMD EPYC).", "Our DFT code, r²SCAN single point with band energies, 2 runs (28 atoms, bands at 1 k-point): 32 s (12 k-points) and 39 s (24 k-points) on 4 vCPUs (Intel Xeon).", "Our DFT code, HSE06 single point, 2 runs (28 atoms): 1.7 min (12 k-points) and 4.8 min (8 k-points, cell with vacuum) on 16 vCPUs.", "Our DFT code, HSE06 single point (112 atoms, 4 k-points, cell with vacuum): 3.3 h on 32 vCPUs (Intel Xeon).", "Together these used 121 vCPU-hours.", "These runs were for 4 cuts of its faces together."]}}